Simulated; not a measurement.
{"formula": "Fe5Co", "space_group": "P4/mmm", "property": "electric field gradients and quadrupole couplings", "method": {"name": "r²SCAN", "program": "dft", "known_error": "In our tests on 74 crystals, none a known magnet or with a U, 83 quadrupole couplings lay typically 10% from the measured ones, but small ones can be far off, and in four salts with nearly degenerate d orbitals Fe's Mössbauer splittings were mostly 1.6 to 3 times too large."}, "notes": ["The gradients are for atoms at rest. Vzz is the tensor's principal value of largest size. A coupling is the size of eQVzz/h, for the isotope's tabulated quadrupole moment Q (Stone, IAEA, INDC(NDS)-0833, 2021). A site's number counts its element's sites in the structure's order.", "The gradients are those of the magnetic state, whose order, uneven filling of the orbitals or slight distortion can give a site a gradient or an asymmetry that the structure's symmetry forbids. Where it makes a site's atoms differ, the largest is given. An NQR line leaves out the hyperfine field of that order, which would split it.", "The remaining notes are on the crystal's structure and ground state.", "r²SCAN puts the magnetic metals Cr, Fe and Co too low in energy beside many of their compounds, so one that has been made can seem unstable, most of all where that element is among its competing phases.", "r²SCAN can give a metal moments that are too large, or that the real one lacks, and can choose the wrong order."], "caution": "Some of these results are doubtful; see the notes after them.", "values": {"sites": {"Fe1": {"Vzz_1e21_V_per_m2": 0.81, "asymmetry": 0.0}, "Fe2": {"Vzz_1e21_V_per_m2": -0.32, "asymmetry": 0.0}, "Fe3": {"Vzz_1e21_V_per_m2": 0.26, "asymmetry": 0.0}, "Co": {"Vzz_1e21_V_per_m2": -0.6, "asymmetry": 0.0, "Vzz_axis": "along c", "isotope": "59Co", "quadrupole_coupling_size_MHz": 6.09, "highest_NQR_line_MHz": 1.31}}}, "structure": {"cell": {"a": 2.839, "c": 8.613}, "sites": [["Fe", "1a", 0, 0, 0], ["Fe", "2g", 0, 0, 0.3374], ["Fe", "2h", 0.5, 0.5, 0.1666], ["Co", "1d", 0.5, 0.5, 0.5]], "relaxed_in": "r²SCAN", "starting_structure": "a calculated one from the Alexandria database"}, "ground_state": {"method": "r²SCAN", "program": "dft", "energy_above_hull_meV_per_atom": 1, "magnetic_order": "ferromagnetic"}, "notes_on_the_results": {"notes": ["By Löwdin's projections, Co's d orbitals hold 7.79 electrons, and dxy + dx²−y² − (dxz + dyz)/2 − dz² is −0.01, with z along the axis of Vzz. These counts move charge from anions to cations, so they compare only between sites with like neighbours, and to about 0.03 electron. A positive imbalance makes Vzz more positive, but uneven p orbitals, which aren't counted, often outweigh it.", "At Fe1, Fe2 and Fe3, a coarser mesh of k-points may change the gradient by up to a quarter, or by 0.04 × 10²¹ V/m² where it is small."]}, "run_times": {"this_property": ["r²SCAN single point with electric field gradients, 2 runs (6 atoms, spin-polarised): 32 s (2,560 k-points) and 48 s (5,600 k-points) on 16 vCPUs (AMD EPYC).", "r²SCAN single point (6 atoms, 1,152 k-points, spin-polarised): 61 s on 4 vCPUs (AMD EPYC).", "Together these used 25 vCPU-minutes."]}}